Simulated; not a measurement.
{"formula": "CaZn(CO3)2", "space_group": "R-3", "property": "point defect", "of": {"defect": "O vacancy"}, "method": {"name": "HSE06 supercell at one k-point, with the atoms held where r²SCAN left them after a search in PBEsol, and corrected for its size", "program": "VASP 6.6.1, with our DFT code for the band gap and the permittivities, and pydefect 0.10.1 for the correction", "known_error": "Seven anion vacancies' levels were 0.5 eV from measured ones on average."}, "notes": ["Charges from +2 to −2 were calculated, in a supercell of 80 atoms whose images lie 9.6 Å apart. There, at one mean-value k-point, away from Γ, VASP relaxed nine defect structures with PBEsol, and then, with r²SCAN, the best at each charge that the defect held. A relaxation stops, often at its first step in the second functional, once it is predicted to gain under 4 meV more in the first or 8 meV in the second, and that gain is counted. One that runs out of steps may have up to 50 meV left. The size correction (after Kumagai and Oba) uses a static permittivity of 8.0 to 9.9 by axis.", "The remaining notes are on the crystal's structure and ground state.", "The gap in r²SCAN is typically 20 to 30% too narrow, by our tests."], "caution": "Some of these results are doubtful; see the notes after them.", "values": {"host_band_gap_eV": 6.18, "stable_charges": [2, 0, -1], "further_charges_may_be_stable": true, "transition_levels": [{"charges": "+2/0", "above_valence_band_eV": 2.43, "below_conduction_band_eV": 3.75}, {"charges": "0/-1", "above_valence_band_eV": 5.23, "below_conduction_band_eV": 0.95}]}, "structure": {"cell": {"a": 4.812, "c": 16.017}, "sites": [["Ca", "3a", 0, 0, 0], ["Zn", "3b", 0, 0, 0.5], ["C", "6c", 0, 0, 0.2423], ["O", "18f", 0.0275, 0.2799, 0.2436]], "relaxed_in": "r²SCAN", "starting_structure": "a calculated one from the Materials Project"}, "ground_state": {"method": "r²SCAN", "program": "our DFT code", "energy_above_hull_meV_per_atom": 1, "magnetic_order": "none"}, "notes_on_the_results": {"notes": ["VASP then ran HSE06 on five of the defect's structures and on the perfect cell, with the atoms held. Those are the states that were stable in r²SCAN or might become so, and the hybrid hasn't tested any other charge. The valence-band top is the perfect cell's highest level, moved by r²SCAN's step from its k-point to the true top, and the gap of 6.2 eV is HSE06's by our DFT code.", "As the Fermi level rises through the gap, the defect's charge goes from +2 to 0, then −1. (+2/0) lies 2.43 eV above the valence-band top and 3.75 eV below the conduction-band bottom. It takes more than one electron at once, but there the charge +1 lies 0.02 eV higher, so near that a negative U isn't shown. (0/−1) lies 5.23 eV above the valence-band top and 0.95 eV below the conduction-band bottom.", "Counting from the valence-band top, the study from r²SCAN's energies, in the same gap, has (+2/+1) at 2.32 eV; (+1/0) at 2.40 eV; (0/−1) at 5.02 eV; (−1/−2) at 6.07 eV.", "At a charge of +2, its nearest C (at first 1.29 Å away) moves about 0.45 Å outwards. At a charge of 0, its nearest C (at first 1.29 Å away) moves about 0.35 Å inwards. At a charge of −1, with one unpaired electron and 61% of the atoms' spin on one C, its nearest C (at first 1.29 Å away) moves about 0.3 Å inwards.", "HSE06 often makes so wide a gap too narrow, by a few tenths of an eV or, in the widest, by over 2 eV, so levels may lie further from one edge or both than is given, and one just inside the true gap may be missed."]}, "run_times": {"this_property": ["Our DFT code, r²SCAN single point (10 atoms, 98 k-points): 5 s on 4 vCPUs (AMD EPYC).", "Our DFT code, HSE06 single point with band energies (10 atoms, 4×4×4 k-mesh, bands at 2 k-points): 18 s on 16 vCPUs (AMD EPYC).", "Our DFT code, r²SCAN single point with band energies (10 atoms, 196 k-points, bands at 4 k-points): 7 s on 4 vCPUs (AMD EPYC).", "Our DFT code, r²SCAN DFPT Γ-point phonons, permittivity and Born charges with their ground state (10 atoms, 98 k-points, further k-points of its own for the field's response): 14 s on 16 vCPUs (AMD EPYC).", "pydefect, finite-size charge corrections, 16 runs: 2 s each on 4 vCPUs (AMD EPYC), summing to 32 s.", "Its runs, timed or not, include those on the perfect crystal, and the semilocal search for the defect's structures."]}}